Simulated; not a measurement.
{"formula": "Ba2MgBiAs", "space_group": "Cmc2_1", "property": "electronic permittivity and Born charges", "method": {"name": "HSE06 perturbation theory, with the ions held, on the structure from r²SCAN+rVV10", "program": "dft", "known_error": "In our tests of HSE06 on 19 crystals without moments, the electronic permittivity was typically 2% from the measured one, and at worst 35% too low."}, "notes": ["The structure's stability wasn't tested in HSE06.", "The remaining notes are on the crystal's structure and ground state.", "The ground state's two gaps alone don't show whether spin–orbit coupling has inverted the bands.", "Without spin–orbit coupling, the gap in r²SCAN+rVV10 of a compound of Pb, Bi or Po can be far wider than the real one, as it is in PbTe and Bi₂Te₃.", "With spin–orbit coupling a gap in r²SCAN+rVV10 is usually too narrow, unless the bands are inverted, so it needn't be nearer the real one than the gap without."], "caution": "Some of these results are doubtful; see the notes after them.", "structure": {"cell": {"a": 4.736, "b": 17.723, "c": 8.577}, "sites": [["Ba", "4a", 0, 0.041, 0], ["Ba", "4a", 0, 0.2171, 0.3622], ["Mg", "4a", 0, 0.404, 0.153], ["Bi", "4a", 0, 0.4322, 0.7996], ["As", "4a", 0, 0.1644, 0.726]], "relaxed_in": "r²SCAN+rVV10", "starting_structure": "a calculated one from the Open Quantum Materials Database"}, "values": {"electronic_permittivity": null, "refractive_index": null, "principal_refractive_indices": null, "birefringence": null, "reflectance_below_the_gap": null, "electronic_polarisability_Å3_per_formula_unit": null, "electronic_permittivity_tensor": null, "born_charges_e": null}, "ground_state": {"method": "r²SCAN+rVV10", "program": "dft", "energy_above_hull_meV_per_atom": 23, "magnetic_order": "none"}, "notes_on_the_results": {"notes": ["Those differ slightly, which adds to the error of any difference between the runs, and can by itself fail a check.", "The numbers that follow are only as calculated, and are too unsure to count as results. The response to a field didn't converge with the k-points of our usual mesh, and no finer one was run.", "Electronic permittivity ε∞, with the ions held: 8.60 along a, 8.22 along b and 8.77 along c, with a mean of 8.53. Well below the gap and above the vibrations, the mean gives a refractive index of 2.921, and the birefringence is 0.093.", "Born charges in e, as means over directions: Ba1 +2.07 (principal values +1.34, +2.16 and +2.70), Ba2 +2.45 (principal values +1.61, +2.30 and +3.45), Mg +1.80 (principal values +1.43, +1.88 and +2.09), Bi −2.97 (principal values −3.35, −2.92 and −2.64), As −3.35 (principal values −3.62, −3.38 and −3.04).", "Where the gap without exact exchange is narrow or closed, as it is here, HSE06's electronic permittivity can be far off.", "Spin–orbit coupling may invert the bands, and these values, which leave it out, could then be far off."]}, "run_times": {"this_property": ["HSE06 single point (10 atoms, 24 k-points): 36 s on 16 vCPUs (Intel Xeon).", "HSE06 DFPT permittivity and Born charges with their ground state (10 atoms, 24 k-points): 14 min on 32 vCPUs (Intel Xeon).", "r²SCAN DFPT permittivity and Born charges with their ground state (10 atoms, 24 k-points): 98 s on 16 vCPUs (Intel Xeon).", "r²SCAN DFPT permittivity and Born charges with their ground state (10 atoms, 144 k-points, further k-points of its own for the field's response): 73 s on 16 vCPUs (AMD EPYC).", "Together these used 8.6 vCPU-hours."]}}